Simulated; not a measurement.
{"material": "amorphous Ta₂O₅", "defect": "Os in place of Ta", "method": "These results are calculated by density functional theory, in the hybrid HSE06 unless a key names another functional. The film is modelled by 6 periodic cells, with no surface, which were chosen from 8 for a low energy and a wide gap. First the learned potential PET-MAD-S 1.6 quenched them from the melt at about 70 K/ps, with springs to keep hot anions from pairing. r²SCAN then aged each by keeping whichever of over 100 local disturbances lowered it, and r²SCAN+rVV10 relaxed it to zero stress. Plain r²SCAN then relaxed its atoms once more. Each site is a random Ta atom of a cell. The film only relaxes about the defect, and isn't melted or annealed with it, so an impurity that was there during growth may be bonded otherwise. Our plane-wave PAW DFT code relaxed each charge at fixed volume and spin, first in r²SCAN (500 eV) from distorted starts and from the neighbouring charges' structures, and then in HSE06 (450 eV) from the best of those, at Γ. Spin–orbit coupling and zero-point motion are left out. Charged cells have Kumagai and Oba's correction, and vertical levels that of Gake et al., both in our own code, with the film's dielectric constants from perturbation theory in r²SCAN, at Γ in one to three of its cells.", "known_error": "In our tests, mostly on vacancies, H and main-group guests in oxides and nitrides, a site's thermodynamic level in HSE06 moved by 0.05 eV in VASP at the same structures (root mean square), by 0.2 in a cell four times as large, and by 0.2 with 60% more starts, which moved a mean of six sites by 0.1. Most hardly moved, and a few by 1 eV or more. Those starts moved HSE06's vertical levels by 0.4 eV, and formation energies in both HSE06 and r²SCAN by 0.2, apart from two sites in Si₃N₄. Where we compared them, HSE06's gaps of such cells lay from about 1.5 eV under measured ones (SiO₂ and AlN) to about 1 over (Nb₂O₅), so whether a level near an edge is in a real film's gap isn't settled.", "check_against_measurements": "In HSE06, eleven vertical levels in amorphous oxides were 0.9 eV from measured absorption, photoemission and detrapping energies (root mean square), which misses our bar of 0.6, though an absorption also has the attraction that these leave out. The error in a change was 1.2 eV, against 2.1 for predicting none. HSE06's thermodynamic levels in two silicate glasses failed against redox potentials in melts: under 80% of pairs were in order, and changes were worse than predicting none. A melt compensates each charge and these cells don't, and the errors follow the defect's charge, by about 1 eV for each unit.", "definitions": "A level is the Fermi level at which two relaxed charges are equal in energy, whatever barrier lies between them. A vertical level keeps the atoms of its first charge, and has no attraction between electron and hole. Each method's edges are its own highest filled and lowest empty levels of the same cell with nothing added. They can be tail states, and they and the film's own traps can lie on the miscoordinated atoms that a fast quench leaves. U is the level at which a charge gains an electron less that at which it loses one. It is given only at sites where every carrier is on or beside the defect, and the spin on the Os changes in both steps with no bond between anions made or broken, so its mean needn't be the difference of the mean levels. A carrier counts as spread if under about half of it lies in a sphere of 15 atoms' volume. So small a cell can't hold a shallow, hydrogen-like state. A state with no unpaired electron is spin-restricted. Each method has its own state of each charge, which is the lowest that it found, except that one with a spread carrier has to be 0.7 eV lower to count, and one with a carrier trapped elsewhere 0.5 eV. Charges that weren't tried can be lower, as the film itself can trap further carriers. A bond is any contact within 0.45 Å of the covalent radii's sum that no third atom bridges at over 80°. Formation energies have the Fermi level at the method's own valence edge, and exchange atoms with hcp Os and bcc Ta. They leave out what the glass itself gained, where undoing the defect shows a gain. If the Os held all the change, its formal valence would be the charge plus 5. An atom's spin or share is that in its Voronoi cell.", "charges_tried": ["+1", "0", "−1", "−2", "−3"], "site": "3 of 6", "place_angstrom": [3.69, 8.22, 8.07], "bonds_of_the_Ta_that_was_there_in_r2scan": "O at 1.83, O at 1.89, O at 1.93, O at 2.00, O at 2.04, O at 2.57 Å", "the_host_cells_atoms_by_number_of_bonds_in_r2scan": {"O": {"2": 53, "3": 22}, "Ta": {"5": 11, "6": 16, "7": 3}}, "structure_before_relaxing_made_from_the_r2scan_host": {"lattice_angstrom": [[11.624, -0.407, 0.183], [-0.397, 11.579, -0.076], [0.184, -0.077, 10.814]], "positions_angstrom": {"O1": [2.91, 5.74, 5.23], "O2": [9.47, 3.87, 9.41], "O3": [9.46, 6.57, 5.04], "O4": [4.05, 11.35, 11.11], "O5": [1.87, 8.79, 4.01], "O6": [4.8, 4.68, 3.79], "O7": [8.58, 9.22, 6.25], "O8": [9.9, 10.97, 2.96], "O9": [0.18, 5.49, 5.6], "O10": [2.19, 9.93, 1.69], "O11": [-0.23, 8.32, 6.18], "O12": [9.39, 3.57, 1.46], "O13": [-0.16, 4.14, 3.32], "O14": [2.23, 11.22, 5.72], "O15": [3.24, 1.93, 1.43], "O16": [4.48, 6.99, 6.96], "O17": [4.44, 8.81, 9.88], "O18": [5.48, 8.97, 5.09], "O19": [1.56, 3.87, 1.14], "O20": [4.92, 6.21, 9.63], "O21": [5.24, 0.93, 8.6], "O22": [9.74, 9.31, 0.92], "O23": [8.48, 1.84, 3.33], "O24": [10.16, 2.31, 7.24], "O25": [7.59, 8.34, 3.46], "O26": [4.18, 1.59, 3.75], "O27": [10.09, -0.37, 7.92], "O28": [4.41, 3.44, 9.27], "O29": [1.49, 6.33, 2.96], "O30": [11.2, 1.51, 1.53], "O31": [-0.09, 6.08, 8.19], "O32": [5.13, 4.33, 6.66], "O33": [-0.27, 8.4, 2.58], "O34": [5.94, 2.55, 2.35], "O35": [7.23, 10.84, 2.43], "O36": [6.73, 3.68, 8.77], "O37": [1.76, 13.21, -1.05], "O38": [2.32, 7.27, 9.05], "O39": [6.88, 7.98, 7.79], "O40": [6.9, 8.16, 10.64], "O41": [7.65, 4.67, 3.51], "O42": [7.25, 4.02, 0.59], "O43": [9.58, 0.05, 10.85], "O44": [4.47, 10.83, 3.06], "O45": [11.07, 4.9, 0.4], "O46": [9.02, 6.4, 2.07], "O47": [0.69, 7.58, 11.17], "O48": [9.08, 4.74, 6.98], "O49": [2.39, 8.75, 6.8], "O50": [6.99, 10.84, 4.9], "O51": [8.37, 1.56, 9.04], "O52": [4.29, 4.05, 0.85], "O53": [3.9, 2.04, 6.41], "O54": [9.53, 7.35, 7.84], "O55": [-0.35, 10.74, 5.89], "O56": [5.95, 5.96, 11.87], "O57": [0.88, 0.93, 7.91], "O58": [3.18, -1.08, 8.9], "O59": [7.08, 11.04, 7.51], "O60": [3.07, 7.34, 1.13], "O61": [5.25, 8.53, 2.11], "O62": [0.72, -0.31, 0.19], "O63": [7.61, 5.75, 9.79], "O64": [0.04, 9.92, 8.49], "O65": [0.96, 2.04, 5.49], "O66": [4.92, 9.73, 7.63], "O67": [6.52, 6.42, 5.03], "O68": [2.02, 0.41, 3.39], "O69": [6.92, -0.78, 10.13], "O70": [1.96, 4.55, 9.61], "O71": [7.03, 2.34, 6.74], "O72": [9.84, 0.5, 5.37], "O73": [8.9, 9.35, 9.11], "O74": [9.72, 6.78, 10.38], "O75": [2.49, 3.43, 3.85], "Ta76": [10.29, 7.63, 1.27], "Ta77": [10.3, 11.22, 1.13], "Ta78": [0.98, 6.12, 9.67], "Ta79": [8.75, 0.09, 3.91], "Ta80": [5.81, 4.73, 10.26], "Ta81": [4.82, 5.68, 5.52], "Ta82": [10.14, 9.24, 7.38], "Ta83": [10.43, 6.03, 6.7], "Ta84": [1.26, 9.54, 5.57], "Ta85": [11.37, 3.35, 1.74], "Ta86": [1.44, 5.05, 4.26], "Ta87": [9.15, 4.9, 10.83], "Ta88": [5.32, 2.56, 7.62], "Ta89": [5.12, -0.74, 9.55], "Ta90": [1.64, 8.18, 2.1], "Ta91": [2.95, 3.08, 10.59], "Ta92": [7.98, 7.63, 9.27], "Ta93": [4.91, 7.6, 0.51], "Ta94": [6.03, 9.7, 3.36], "Ta95": [8.53, -0.27, 9.2], "Ta96": [7.65, 3.27, 2.39], "Ta97": [1.54, -0.26, 9.19], "Ta98": [6.67, 9.5, 6.53], "Ta99": [4.18, 3.25, 2.73], "Ta100": [2.67, 1.37, 5.02], "Ta101": [3.47, 0.06, 2.2], "Ta102": [11.16, 0.83, 6.7], "Ta103": [8.04, 6.6, 3.88], "Ta104": [8.47, 3.08, 7.84], "Os105": [3.69, 8.22, 8.07]}}, "gap_in_hse06_ev": 4.79, "gap_in_r2scan_ev": 3.71, "levels": [{"charges": "+1/0", "above_valence_edge_in_hse06_ev": 1.97, "below_conduction_edge_in_hse06_ev": 2.83, "above_valence_edge_in_r2scan_ev": 1.4}, {"charges": "0/−1", "above_valence_edge_in_hse06_ev": 3.0, "below_conduction_edge_in_hse06_ev": 1.79, "above_valence_edge_in_r2scan_ev": 2.4}, {"charges": "−1/−2", "above_valence_edge_in_hse06_ev": 3.69, "below_conduction_edge_in_hse06_ev": 1.1, "above_valence_edge_in_r2scan_ev": 2.93}, {"charges": "−2/−3", "above_valence_edge_in_hse06_ev": 4.39, "below_conduction_edge_in_hse06_ev": 0.4, "above_valence_edge_in_r2scan_ev": 3.52}], "vertical_levels": [{"from_charge": "+1", "to_charge": "0", "above_valence_edge_in_hse06_ev": 3.25, "below_conduction_edge_in_hse06_ev": 1.54}, {"from_charge": "0", "to_charge": "+1", "above_valence_edge_in_hse06_ev": 0.81, "below_conduction_edge_in_hse06_ev": 3.98}, {"from_charge": "0", "to_charge": "−1", "above_valence_edge_in_hse06_ev": 3.82, "below_conduction_edge_in_hse06_ev": 0.97}, {"from_charge": "−1", "to_charge": "0", "above_valence_edge_in_hse06_ev": 2.19, "below_conduction_edge_in_hse06_ev": 2.61}, {"from_charge": "−1", "to_charge": "−2", "above_valence_edge_in_hse06_ev": 4.35, "below_conduction_edge_in_hse06_ev": 0.44}, {"from_charge": "−2", "to_charge": "−1", "above_valence_edge_in_hse06_ev": 3.02, "below_conduction_edge_in_hse06_ev": 1.77}, {"from_charge": "−2", "to_charge": "−3", "above_valence_edge_in_hse06_ev": 5.02, "below_conduction_edge_in_hse06_ev": -0.23, "notes_on_hse06": ["Here it lies within the conduction band."]}, {"from_charge": "−3", "to_charge": "−2", "above_valence_edge_in_hse06_ev": 3.77, "below_conduction_edge_in_hse06_ev": 1.02}], "u_by_charge_in_hse06_ev": {"0": 1.03, "−1": 0.69, "−2": 0.7}, "states_in_hse06": [{"charge": "+1", "unpaired_electrons": 2, "carriers": "on or beside the defect", "lowest_of_the_charges_tried_at_fermi_levels": "below 1.97 eV", "formation_energy_in_r2scan_ev": 6.59, "correction_included_in_hse06_ev": 0.06, "bonds_of_the_added_Os": "O at 1.74, O at 1.82, O at 1.87, O at 1.93, O at 1.94, O at 2.25 Å", "atoms_with_most_spin": [{"atom": "Os105", "spin": 1.2}, {"atom": "O16", "spin": 0.24, "from_the_added_atom_angstrom": 1.7, "bonds": "Os at 1.74, Ta at 2.31 Å"}, {"atom": "O38", "spin": 0.14, "from_the_added_atom_angstrom": 1.9, "bonds": "Ta at 1.85, Os at 1.93 Å"}, {"atom": "O66", "spin": 0.12, "from_the_added_atom_angstrom": 1.9, "bonds": "Os at 1.94, Ta at 2.10, Ta at 2.17 Å"}], "other_minima": [{"uncorrected_energy_over_this_in_hse06_ev": 0.17, "unpaired_electrons": 0}], "unpaired_electrons_tried_in_either_method": [0, 2], "starts": {"HSE06": 2, "r²SCAN": 10}, "largest_force_ev_per_angstrom": 0.025, "relaxed_positions_of_atoms_that_moved_over_0.15_angstrom": {"O1": [2.96, 5.91, 5.23], "O6": [4.87, 4.6, 3.94], "O16": [4.38, 7.14, 7.21], "O32": [5.08, 4.44, 6.78], "Os105": [3.6, 8.41, 8.09]}}, {"charge": "0", "unpaired_electrons": 3, "carriers": "on or beside the defect", "lowest_of_the_charges_tried_at_fermi_levels": "above 1.97 eV and below 3.00 eV", "formation_energy_in_r2scan_ev": 7.99, "bonds_of_the_added_Os": "O at 1.87, O at 1.88, O at 1.92, O at 1.94, O at 1.97, O at 2.12 Å", "atoms_with_most_spin": [{"atom": "Os105", "spin": 1.93}, {"atom": "O16", "spin": 0.25, "from_the_added_atom_angstrom": 1.9, "bonds": "Os at 1.87, Ta at 1.95 Å"}, {"atom": "O38", "spin": 0.17, "from_the_added_atom_angstrom": 1.9, "bonds": "Ta at 1.86, Os at 1.92 Å"}, {"atom": "O49", "spin": 0.16, "from_the_added_atom_angstrom": 1.9, "bonds": "Ta at 1.82, Os at 1.88 Å"}], "other_minima": [{"uncorrected_energy_over_this_in_hse06_ev": 0.45, "unpaired_electrons": 1}], "unpaired_electrons_tried_in_either_method": [1, 3], "starts": {"HSE06": 2, "r²SCAN": 10}, "largest_force_ev_per_angstrom": 0.03, "relaxed_positions_of_atoms_that_moved_over_0.15_angstrom": {"O6": [4.8, 4.67, 3.94], "O16": [4.38, 7.12, 7.1], "O32": [5.05, 4.42, 6.81], "O49": [2.38, 8.69, 6.62], "O58": [3.17, -1.27, 8.88], "Ta81": [4.76, 5.81, 5.7], "Os105": [3.55, 8.48, 8.08]}}, {"charge": "−1", "unpaired_electrons": 2, "carriers": "on or beside the defect", "lowest_of_the_charges_tried_at_fermi_levels": "above 3.00 eV and below 3.69 eV", "formation_energy_in_r2scan_ev": 10.4, "correction_included_in_hse06_ev": 0.05, "bonds_of_the_added_Os": "O at 1.89, O at 1.97, O at 1.97, O at 1.98, O at 1.99, O at 2.13 Å", "atoms_with_most_spin": [{"atom": "Os105", "spin": 1.4}, {"atom": "O49", "spin": 0.14, "from_the_added_atom_angstrom": 1.9, "bonds": "Ta at 1.80, Os at 1.89 Å"}, {"atom": "O17", "spin": 0.12, "from_the_added_atom_angstrom": 2.0, "bonds": "Os at 1.97, Ta at 2.05, Ta at 2.13 Å"}], "other_minima": [{"uncorrected_energy_over_this_in_hse06_ev": 0.84, "unpaired_electrons": 4}], "unpaired_electrons_tried_in_either_method": [0, 2, 4], "starts": {"HSE06": 2, "r²SCAN": 12}, "largest_force_ev_per_angstrom": 0.036, "relaxed_positions_of_atoms_that_moved_over_0.15_angstrom": {"O16": [4.37, 7.08, 7.06], "O32": [5.05, 4.4, 6.8], "O49": [2.4, 8.73, 6.62], "Ta81": [4.74, 5.84, 5.74], "Os105": [3.56, 8.53, 8.11]}}, {"charge": "−2", "unpaired_electrons": 1, "carriers": "on or beside the defect", "lowest_of_the_charges_tried_at_fermi_levels": "above 3.69 eV and below 4.39 eV", "formation_energy_in_r2scan_ev": 13.32, "correction_included_in_hse06_ev": 0.22, "bonds_of_the_added_Os": "O at 1.93, O at 2.00, O at 2.01, O at 2.02, O at 2.04, O at 2.12 Å", "atoms_with_most_spin": [{"atom": "Os105", "spin": 0.77}], "other_minima": [{"uncorrected_energy_over_this_in_hse06_ev": 0.89, "unpaired_electrons": 3}], "unpaired_electrons_tried_in_either_method": [1, 3, 5], "starts": {"HSE06": 2, "r²SCAN": 11}, "largest_force_ev_per_angstrom": 0.036, "relaxed_positions_of_atoms_that_moved_over_0.15_angstrom": {"O16": [4.38, 7.09, 7.05], "O32": [5.04, 4.39, 6.81], "O38": [2.24, 7.28, 8.91], "O49": [2.36, 8.73, 6.62], "O66": [4.99, 9.91, 7.55], "Ta81": [4.74, 5.85, 5.77], "Os105": [3.56, 8.57, 8.12]}}, {"charge": "−3", "unpaired_electrons": 0, "carriers": "on or beside the defect", "lowest_of_the_charges_tried_at_fermi_levels": "above 4.39 eV", "formation_energy_in_r2scan_ev": 16.84, "correction_included_in_hse06_ev": 0.5, "bonds_of_the_added_Os": "O at 1.94, O at 2.00, O at 2.05, O at 2.06, O at 2.10, O at 2.12 Å", "other_minima": [{"uncorrected_energy_over_this_in_hse06_ev": 0.56, "unpaired_electrons": 2, "carriers": "some trapped elsewhere in the film"}], "unpaired_electrons_tried_in_either_method": [0, 2, 4], "starts": {"HSE06": 2, "r²SCAN": 10}, "largest_force_ev_per_angstrom": 0.019, "relaxed_positions_of_atoms_that_moved_over_0.15_angstrom": {"O16": [4.41, 7.1, 7.09], "O17": [4.66, 8.79, 9.93], "O32": [5.03, 4.38, 6.83], "O38": [2.23, 7.35, 8.94], "O49": [2.4, 8.79, 6.6], "O66": [5.01, 9.94, 7.5], "Ta81": [4.74, 5.87, 5.82], "Ta89": [5.06, -0.85, 9.46], "Os105": [3.55, 8.63, 8.15]}}]}